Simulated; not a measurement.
{"formula": "TlFeTiS3", "space_group": "P-1", "property": "Bader charges", "method": {"name": "r²SCAN, with Bader's analysis of the density", "program": "our DFT code", "known_error": "In our tests on over 100 crystals, our DFT code's and VASP's mean charges of an element differed by 0.01 e in the median, and by about 0.3 e at most, in perchlorates, where our DFT code's match a calculation with all the electrons."}, "notes": ["Sites are numbered by element in the order of the structure's list, and are given only where an element's atoms differ by 0.05 e or more.", "A Bader charge is not an oxidation state: in a salt it's usually smaller, and in an alloy it also counts how the atoms share the space.", "Our own script averages the atoms' charges, and gives any maximum of the density on a bond between two like atoms of a non-metal or metalloid to those atoms.", "The values leave out spin–orbit coupling.", "The remaining notes are on the crystal's structure and ground state.", "r²SCAN's large moments can open a gap in a chalcogenide or pnictide of Fe, Co or Ni that is really a metal, as FeSe is, though a real gap may also be over twice as wide.", "r²SCAN can choose the wrong magnetic order, or give one to a crystal that really has none."], "caution": "The crystal's structure or ground state is in some doubt; see the notes after the results.", "values": {"mean_charges_e": {"Tl": 0.67, "Fe": 0.79, "Ti": 1.75, "S": -1.07}, "charges_of_unlike_sites_e": {"Ti1": 1.72, "Ti2": 1.77, "S1": -1.04, "S2": -1.07, "S3": -1.08, "S4": -1.09, "S5": -1.09, "S6": -1.05}, "mean_basin_volumes_Å3": {"Tl": 29.6, "Fe": 11.6, "Ti": 9.4, "S": 25.4}}, "structure": {"cell": {"a": 7.167, "b": 8.33, "c": 9.956, "alpha": 67.71, "beta": 69.29, "gamma": 89.83}, "sites": [["Tl", "2i", 0.0011, 0.2463, 0.2456], ["Tl", "2i", 0.4953, 0.2348, 0.2584], ["Fe", "2i", 0.1623, 0.0749, 0.8963], ["Fe", "2i", 0.3065, 0.9122, 0.1142], ["Ti", "2i", 0.043, 0.3058, 0.6634], ["Ti", "2i", 0.4345, 0.6763, 0.352], ["S", "2i", 0.0985, 0.7657, 0.0518], ["S", "2i", 0.1895, 0.8812, 0.3665], ["S", "2i", 0.1906, 0.4679, 0.3664], ["S", "2i", 0.3065, 0.5288, 0.6391], ["S", "2i", 0.3087, 0.1195, 0.6389], ["S", "2i", 0.4046, 0.2096, 0.9431]], "relaxed_in": "r²SCAN", "starting_structure": "a calculated one from the Open Quantum Materials Database"}, "ground_state": {"method": "r²SCAN", "program": "our DFT code", "energy_above_hull_meV_per_atom": 0, "magnetic_order": "antiferromagnetic"}, "notes_on_the_results": {"notes": ["The remaining notes are on the crystal's structure and ground state.", "The crystal's relaxation began in space group P2_1/m with 12 atoms in the primitive cell, and didn't keep that symmetry.", "The ground state's band edges weren't searched for again with spin–orbit coupling, so its gap with that may be too wide."]}, "run_times": {"this_property": ["Our DFT code, r²SCAN single point with Bader charges (48 atoms, 48 k-points, spin-polarised): 7.0 min on 16 vCPUs (Intel Xeon)."]}}